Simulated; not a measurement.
{"formula": "Ba3SrO4", "space_group": "Cmmm", "property": "point defect", "of": {"defect": "N on O's site", "site": ["O", "4h", 0.2595, 0, 0.5]}, "method": {"name": "HSE06 supercell at one k-point, with the atoms held where r²SCAN left them after a search in PBEsol, and corrected for its size, with a higher spin's energy counted from its closed shell's by a second code", "program": "VASP 6.6.1, with our DFT code for the band gap and the permittivities, our DFT code for the energy of a higher spin against its closed shell, and pydefect 0.10.1 for the correction", "known_error": "Only two deep acceptors' levels were checked, which were 0.06 and 0.13 eV deeper than measured. None of those checks against measurement had a state whose energy was counted from its closed shell's by a second code, as one is here."}, "notes": ["The remaining notes are on the crystal's structure and ground state.", "The gap in r²SCAN is typically 20 to 30% too narrow, by our tests."], "caution": "Some of these results are doubtful; see the notes after them.", "structure": {"cell": {"a": 7.719, "b": 10.903, "c": 3.853}, "sites": [["Ba", "2a", 0, 0, 0], ["Ba", "4f", 0.25, 0.25, 0.5], ["Sr", "2b", 0.5, 0, 0], ["O", "4h", 0.2595, 0, 0.5], ["O", "4i", 0, 0.2559, 0]], "relaxed_in": "r²SCAN", "starting_structure": "a calculated one from the Alexandria database"}, "values": {"host_band_gap_eV": 3.4, "stable_charges": null, "transition_levels": [{"charges": "+3/0", "above_valence_band_eV": null, "below_conduction_band_eV": null}, {"charges": "0/-1", "above_valence_band_eV": 2.05, "below_conduction_band_eV": 1.34}]}, "ground_state": {"method": "r²SCAN", "program": "our DFT code", "energy_above_hull_meV_per_atom": 24, "magnetic_order": "none"}, "notes_on_the_results": {"notes": ["Charges from +3 to −1 were calculated, in a supercell of 48 atoms whose images lie 10.2 Å apart. There, at one mean-value k-point, away from Γ, VASP relaxed 24 defect structures with PBEsol, and then, with r²SCAN, the best at each charge that the defect held. A relaxation stops, often at its first step in the second functional, once it is predicted to gain under 4 meV more in the first or 8 meV in the second, and that gain is counted. One that runs out of steps may have up to 50 meV left. The size correction (after Kumagai and Oba) uses a static permittivity of 49 to 64 by axis. Of two sites it is on the one that is lowest at a charge of −1, by 0.18 eV in PBEsol. Its other charges were started only there, and on another site its levels may differ.", "VASP then ran HSE06 on five of the defect's structures and on the perfect cell, with the atoms held. Those are the states that were stable in r²SCAN or might become so, and the hybrid hasn't tested any other charge. The valence-band top is the perfect cell's highest level, moved by r²SCAN's step from its k-point to the true top, and the gap of 3.4 eV is HSE06's by our DFT code.", "The study in r²SCAN has these doubts. The closed shell at a charge of +1 came out unstable beside a stable open one, from whose structure it wasn't started. So a lower form or spin of it may have been missed, and its energy and levels aren't settled. The hybrid ran only on its structures, so a level beside a charge of +1 isn't settled here either.", "The level (0/−1) lies 2.05 eV above the valence-band top and 1.34 eV below the conduction-band bottom.", "At a charge of −1, it has 4 Ba at 2.68 to 2.72 Å and 2 Sr at 2.71 Å, where O had 2 Sr at 2.68 Å and 4 Ba at 2.73 to 2.78 Å. At a charge of 0, with one unpaired electron and 84% of the atoms' spin on one N, it has 4 Ba at 2.69 to 2.87 Å and 2 Sr at 2.74 Å, where O had 2 Sr at 2.68 Å and 4 Ba at 2.73 to 2.78 Å. At a charge of +3, with two unpaired electrons and 86% of the atoms' spin on one N and one O, it has 1 O at 1.27 Å and 2 Ba at 2.86 Å, where O had 2 Sr at 2.68 Å and 4 Ba at 2.73 to 2.78 Å (of which 2 Ba are now 3.07 Å away and 2 Sr are now 2.93 Å away), and lies 0.3 Å off the site, and one O atom has moved 2.2 Å towards the defect's site.", "Where a closed shell's last filled and first empty orbitals lay close in energy and were at least partly localised, our DFT code relaxed it in r²SCAN both without spin and as a triplet. For the charge of +3, where they lay 0.21 eV apart, the triplet was then relaxed in VASP too, and there it lies 0.85 eV lower than the closed shell, and so takes its place. Our DFT code then ran HSE06 on both spins, each held at its own structure in r²SCAN. The higher spin's energy is VASP's for the closed shell plus our DFT code's difference, and its atoms' spins are our DFT code's, by Hirshfeld's partition. In HSE06 the triplet at +3 is 1.08 eV lower than the closed shell, and takes its place. No state with opposed spins and no net moment was sought.", "At a charge of +3, HSE06 leaves a force of 1.1 eV/Å, net of any in the perfect cell, on an atom, so that state might gain up to some tenths of an eV by relaxing.", "No charge more positive than +3 was calculated, though it may reach one, so a level may be missing. Each charge's spin was chosen at a k-point that splits degenerate levels, and in PBEsol unless another came close there or a triplet was run as above, so a higher one may be the true one. Only the nearest neighbours are listed, so longer bonds may be left out.", "HSE06 often makes so wide a gap too narrow, by a few tenths of an eV or, in the widest, by over 2 eV, so levels may lie further from one edge or both than is given, and one just inside the true gap may be missed.", "With two or more holes, this defect may have a lower structure than the search found, since the atoms around it can then bond or move in more ways than were tried. So the values that this is likeliest to change aren't given, and the others are for the structures that were found."]}, "run_times": {"this_property": ["Our DFT code, r²SCAN single point (8 atoms, 54 k-points): 5 s on 4 vCPUs (AMD EPYC).", "Our DFT code, HSE06 single point with band energies (8 atoms, 54 k-points, bands at 1 k-point): 27 s on 16 vCPUs (AMD EPYC).", "Our DFT code, r²SCAN single point with band energies (8 atoms, 128 k-points, bands at 4 k-points): 7 s on 4 vCPUs (AMD EPYC).", "Our DFT code, r²SCAN DFPT Γ-point phonons, permittivity and Born charges with their ground state (8 atoms, 96 k-points, further k-points of its own for the field's response): 20 s on 16 vCPUs (AMD EPYC).", "pydefect, finite-size charge corrections, 32 runs: 2 to 3 s each on 4 vCPUs (AMD EPYC), summing to 73 s.", "Our DFT code, r²SCAN relaxation of a supercell's atoms, to compare its spins, 2 runs (48 atoms, 1 k-point): 47 s (4 steps) and 2.4 min (spin-polarised, 7 steps) on 4 vCPUs (AMD EPYC).", "Our DFT code, HSE06 single point of a supercell, to compare its spins, 2 runs (48 atoms, 1 k-point): 2.6 min (spin-polarised) and 5.1 min on 4 vCPUs (Intel Xeon).", "Its runs, timed or not, include those on the perfect crystal, and the semilocal search for the defect's structures."]}}